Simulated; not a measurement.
{"series": "Core levels after adsorption of TiI4 on hydroxylated amorphous oxides", "what_changes": "the oxide", "about": "These values are gathered from the members' own records, and the series may have further members that aren't given here. A pair of members is compared in the methods that have both. The methods disagree on it if two put it in opposite orders, each by more than any stated margin, and it's otherwise too close to tell if one is within that margin. Signs are counted likewise. A percentage is null where the mean size is within the margin. Agreement between methods doesn't show that they're right.", "quantities": [{"quantity": "Ti 2p3/2 binding energy from the clean face's vacuum level, in eV", "methods_and_checks": ["Plane-wave PAW DFT in VASP 6.6.1, as the difference of total energies with and without a core hole, corrected on a surface for the hole's periodic images. Each functional takes the same structure, which r²SCAN+rVV10 in our DFT code relaxed, mostly from a learned potential's proposal. Each element's binding energies are tied to one measured line, so the functionals' agreement on their size shows little, and it's their changes between members that test them. The runs have a frozen core, and on our test molecules r²SCAN's 2p shifts of Al, Si, P and S were on average 6 to 7% larger than all-electron PySCF's, by up to 0.6 eV, and some metals' were off by as large a share or more. A small shift whose initial- and final-state parts nearly cancel can be off by a larger one. A member with unlike atoms of an element gives the sort that its note names. Unless the quantity names an element, that atom can be of another element from one member to the next, as the one that binds comes first. Outside metals each face has its own zero, its vacuum level, so a change of binding energy between faces includes that of their potentials, and spectra wouldn't show it as it stands. Members can differ in their site and coverage, and their own records have the known errors."], "members": [{"member": "amorphous Al₂O₃ with 7.2 OH per nm²", "note": "", "r²SCAN": 462.05, "HSE06": 462.07, "PBEsol": 461.67}, {"member": "amorphous SiO₂ with 4.1 OH per nm²", "note": "", "r²SCAN": 462.46, "HSE06": 462.47, "PBEsol": 462.06}, {"member": "amorphous HfO₂ with 6.7 OH per nm²", "note": "Its energy was slow to settle, probably as electrons drifted into a level that the hole pulls down, so every functional's value may include some or all of that transfer.", "r²SCAN": 461.79, "HSE06": 461.9, "PBEsol": 461.41}], "agreement": {"margin": 0.1, "all methods": {"on_each_member's_sign": {"agree": 3, "disagree": 0}, "on_each_pair's_order": {"agree": 3, "disagree": 0}}, "HSE06 against r²SCAN": {"on_each_member's_sign": {"agree": 3, "disagree": 0}, "on_each_pair's_order": {"agree": 3, "disagree": 0}, "mean_difference": 0.0467, "mean_absolute_difference_as_percent_of_the_mean_size": 0.0, "mean_absolute_difference_in_changes_between_members_as_percent_of_their_mean_size": 14.9}, "PBEsol against r²SCAN": {"on_each_member's_sign": {"agree": 3, "disagree": 0}, "on_each_pair's_order": {"agree": 3, "disagree": 0}, "mean_difference": -0.387, "mean_absolute_difference_as_percent_of_the_mean_size": 0.1, "mean_absolute_difference_in_changes_between_members_as_percent_of_their_mean_size": 3.0}}}, {"quantity": "shift from free TiI4's Ti bonded to 4 I, in eV", "methods_and_checks": ["Plane-wave PAW DFT in VASP 6.6.1, as the difference of total energies with and without a core hole, corrected on a surface for the hole's periodic images. Each functional takes the same structure, which r²SCAN+rVV10 in our DFT code relaxed, mostly from a learned potential's proposal. Each element's binding energies are tied to one measured line, so the functionals' agreement on their size shows little, and it's their changes between members that test them. The runs have a frozen core, and on our test molecules r²SCAN's 2p shifts of Al, Si, P and S were on average 6 to 7% larger than all-electron PySCF's, by up to 0.6 eV, and some metals' were off by as large a share or more. A small shift whose initial- and final-state parts nearly cancel can be off by a larger one. A member with unlike atoms of an element gives the sort that its note names. Unless the quantity names an element, that atom can be of another element from one member to the next, as the one that binds comes first. Outside metals each face has its own zero, its vacuum level, so a change of binding energy between faces includes that of their potentials, and spectra wouldn't show it as it stands. Members can differ in their site and coverage, and their own records have the known errors."], "members": [{"member": "amorphous Al₂O₃ with 7.2 OH per nm²", "note": "", "r²SCAN": -1.1, "HSE06": -1.01, "PBEsol": -1.15}, {"member": "amorphous SiO₂ with 4.1 OH per nm²", "note": "", "r²SCAN": -0.68, "HSE06": -0.61, "PBEsol": -0.76}, {"member": "amorphous HfO₂ with 6.7 OH per nm²", "note": "Its energy was slow to settle, probably as electrons drifted into a level that the hole pulls down, so every functional's value may include some or all of that transfer.", "r²SCAN": -1.35, "HSE06": -1.18, "PBEsol": -1.41}], "agreement": {"margin": 0.1, "all methods": {"on_each_member's_sign": {"agree": 3, "disagree": 0}, "on_each_pair's_order": {"agree": 3, "disagree": 0}}, "HSE06 against r²SCAN": {"on_each_member's_sign": {"agree": 3, "disagree": 0}, "on_each_pair's_order": {"agree": 3, "disagree": 0}, "mean_difference": 0.11, "mean_absolute_difference_as_percent_of_the_mean_size": 10.5, "mean_absolute_difference_in_changes_between_members_as_percent_of_their_mean_size": 14.9}, "PBEsol against r²SCAN": {"on_each_member's_sign": {"agree": 3, "disagree": 0}, "on_each_pair's_order": {"agree": 3, "disagree": 0}, "mean_difference": -0.0633, "mean_absolute_difference_as_percent_of_the_mean_size": 6.1, "mean_absolute_difference_in_changes_between_members_as_percent_of_their_mean_size": 4.5}}}, {"quantity": "I 3d5/2 binding energy from the clean face's vacuum level, in eV", "methods_and_checks": ["Plane-wave PAW DFT in VASP 6.6.1, as the difference of total energies with and without a core hole, corrected on a surface for the hole's periodic images. Each functional takes the same structure, which r²SCAN+rVV10 in our DFT code relaxed, mostly from a learned potential's proposal. Each element's binding energies are tied to one measured line, so the functionals' agreement on their size shows little, and it's their changes between members that test them. The runs have a frozen core, and on our test molecules r²SCAN's 2p shifts of Al, Si, P and S were on average 6 to 7% larger than all-electron PySCF's, by up to 0.6 eV, and some metals' were off by as large a share or more. A small shift whose initial- and final-state parts nearly cancel can be off by a larger one. A member with unlike atoms of an element gives the sort that its note names. Unless the quantity names an element, that atom can be of another element from one member to the next, as the one that binds comes first. Outside metals each face has its own zero, its vacuum level, so a change of binding energy between faces includes that of their potentials, and spectra wouldn't show it as it stands. Members can differ in their site and coverage, and their own records have the known errors."], "members": [{"member": "amorphous Al₂O₃ with 7.2 OH per nm²", "note": "", "r²SCAN": 623.74, "HSE06": 623.8, "PBEsol": 623.81}, {"member": "amorphous SiO₂ with 4.1 OH per nm²", "note": "", "r²SCAN": 624.44, "HSE06": 624.49, "PBEsol": 624.45}, {"member": "amorphous HfO₂ with 6.7 OH per nm²", "note": "", "r²SCAN": 623.44, "HSE06": 623.51, "PBEsol": 623.48}], "agreement": {"margin": 0.1, "all methods": {"on_each_member's_sign": {"agree": 3, "disagree": 0}, "on_each_pair's_order": {"agree": 3, "disagree": 0}}, "HSE06 against r²SCAN": {"on_each_member's_sign": {"agree": 3, "disagree": 0}, "on_each_pair's_order": {"agree": 3, "disagree": 0}, "mean_difference": 0.06, "mean_absolute_difference_as_percent_of_the_mean_size": 0.0, "mean_absolute_difference_in_changes_between_members_as_percent_of_their_mean_size": 2.0}, "PBEsol against r²SCAN": {"on_each_member's_sign": {"agree": 3, "disagree": 0}, "on_each_pair's_order": {"agree": 3, "disagree": 0}, "mean_difference": 0.04, "mean_absolute_difference_as_percent_of_the_mean_size": 0.0, "mean_absolute_difference_in_changes_between_members_as_percent_of_their_mean_size": 6.0}}}, {"quantity": "shift from free TiI4's I bonded to Ti, in eV", "methods_and_checks": ["Plane-wave PAW DFT in VASP 6.6.1, as the difference of total energies with and without a core hole, corrected on a surface for the hole's periodic images. Each functional takes the same structure, which r²SCAN+rVV10 in our DFT code relaxed, mostly from a learned potential's proposal. Each element's binding energies are tied to one measured line, so the functionals' agreement on their size shows little, and it's their changes between members that test them. The runs have a frozen core, and on our test molecules r²SCAN's 2p shifts of Al, Si, P and S were on average 6 to 7% larger than all-electron PySCF's, by up to 0.6 eV, and some metals' were off by as large a share or more. A small shift whose initial- and final-state parts nearly cancel can be off by a larger one. A member with unlike atoms of an element gives the sort that its note names. Unless the quantity names an element, that atom can be of another element from one member to the next, as the one that binds comes first. Outside metals each face has its own zero, its vacuum level, so a change of binding energy between faces includes that of their potentials, and spectra wouldn't show it as it stands. Members can differ in their site and coverage, and their own records have the known errors."], "members": [{"member": "amorphous Al₂O₃ with 7.2 OH per nm²", "note": "", "r²SCAN": -2.4, "HSE06": -2.4, "PBEsol": -2.37}, {"member": "amorphous SiO₂ with 4.1 OH per nm²", "note": "", "r²SCAN": -1.71, "HSE06": -1.71, "PBEsol": -1.72}, {"member": "amorphous HfO₂ with 6.7 OH per nm²", "note": "", "r²SCAN": -2.71, "HSE06": -2.69, "PBEsol": -2.69}], "agreement": {"margin": 0.1, "all methods": {"on_each_member's_sign": {"agree": 3, "disagree": 0}, "on_each_pair's_order": {"agree": 3, "disagree": 0}}, "HSE06 against r²SCAN": {"on_each_member's_sign": {"agree": 3, "disagree": 0}, "on_each_pair's_order": {"agree": 3, "disagree": 0}, "mean_difference": 0.00667, "mean_absolute_difference_as_percent_of_the_mean_size": 0.3, "mean_absolute_difference_in_changes_between_members_as_percent_of_their_mean_size": 2.0}, "PBEsol against r²SCAN": {"on_each_member's_sign": {"agree": 3, "disagree": 0}, "on_each_pair's_order": {"agree": 3, "disagree": 0}, "mean_difference": 0.0133, "mean_absolute_difference_as_percent_of_the_mean_size": 0.9, "mean_absolute_difference_in_changes_between_members_as_percent_of_their_mean_size": 4.0}}}, {"quantity": "shift from the substrate's own line, of a surface atom that the species has changed, in eV", "methods_and_checks": ["Plane-wave PAW DFT in VASP 6.6.1, as the difference of total energies with and without a core hole, corrected on a surface for the hole's periodic images. Each functional takes the same structure, which r²SCAN+rVV10 in our DFT code relaxed, mostly from a learned potential's proposal. Each element's binding energies are tied to one measured line, so the functionals' agreement on their size shows little, and it's their changes between members that test them. The runs have a frozen core, and on our test molecules r²SCAN's 2p shifts of Al, Si, P and S were on average 6 to 7% larger than all-electron PySCF's, by up to 0.6 eV, and some metals' were off by as large a share or more. A small shift whose initial- and final-state parts nearly cancel can be off by a larger one. A member with unlike atoms of an element gives the sort that its note names. Unless the quantity names an element, that atom can be of another element from one member to the next, as the one that binds comes first. Outside metals each face has its own zero, its vacuum level, so a change of binding energy between faces includes that of their potentials, and spectra wouldn't show it as it stands. Members can differ in their site and coverage, and their own records have the known errors."], "members": [{"member": "amorphous Al₂O₃ with 7.2 OH per nm²", "note": "1s of surface O bonded to H and Al, and to Ti of the species; its own record has a doubt; its sort is unchecked against measurements", "r²SCAN": 0.62, "HSE06": 0.68, "PBEsol": 0.6}, {"member": "amorphous SiO₂ with 4.1 OH per nm²", "note": "1s of surface O bonded to H and Si, and to Ti of the species; its sort is unchecked against measurements", "r²SCAN": 0.13, "HSE06": 0.19, "PBEsol": 0.08}, {"member": "amorphous HfO₂ with 6.7 OH per nm²", "note": "4f7/2 of surface Hf bonded to 6 O, and to I of the species; its sort is unchecked against measurements", "r²SCAN": 0.35, "HSE06": 0.39, "PBEsol": 0.29}], "agreement": {"margin": 0.1, "all methods": {"on_each_member's_sign": {"agree": 2, "disagree": 0, "too_close_to_tell": 1}, "on_each_pair's_order": {"agree": 3, "disagree": 0}}, "HSE06 against r²SCAN": {"on_each_member's_sign": {"agree": 3, "disagree": 0}, "on_each_pair's_order": {"agree": 3, "disagree": 0}, "mean_difference": 0.0533, "mean_absolute_difference_as_percent_of_the_mean_size": 14.5, "mean_absolute_difference_in_changes_between_members_as_percent_of_their_mean_size": 4.1}, "PBEsol against r²SCAN": {"on_each_member's_sign": {"agree": 2, "disagree": 0, "too_close_to_tell": 1}, "on_each_pair's_order": {"agree": 3, "disagree": 0}, "mean_difference": -0.0433, "mean_absolute_difference_as_percent_of_the_mean_size": 11.8, "mean_absolute_difference_in_changes_between_members_as_percent_of_their_mean_size": 8.2}}}]}